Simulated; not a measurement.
{"step": "CH3C(CH3)(O)NC(CH3)N* → CH3C(CH3)NC(CH3)N* + O*", "face": "Cu(111)", "about": "Part of a network of reactions for the thermal atomic layer deposition of Cu on itself. The slab was cut from the crystal at rev-vdW-DF2's lattice (a = 3.608 Å), and is 6.2 Å thick, with its lowest 50% of atoms held. In rev-vdW-DF2's tests of this slab with Cl, CO and an adatom, a finer k-mesh than the energies' moved an energy of adsorption by up to 0.02 eV (1.4%), a wider cell (where the site was the same) by 0.03 eV (2.2%), and more held layers by 0.04 eV (3.0%), where the percentages are of those energies' mean size.", "method": "Plane-wave PAW DFT in our DFT code. rev-vdW-DF2 made the structures and vibrations, from starts that learned potentials proposed, and r²SCAN+rVV10, optB88-vdW and RPBE are single points on those structures. optB88-vdW is close kin to rev-vdW-DF2, so their agreement shows little, and RPBE has no dispersion, so it binds large fragments too weakly. A star marks what is adsorbed. Each fragment is alone in its cell on a clean face, where a film that grows is crowded and rough. Energies are electronic, with no zero-point energy unless they say so. The slab is Cu64, with its lowest 32 atoms held, in a cell of 0.90 nm² by 25 Å, with a dipole correction. Its k-mesh is 2×2 shifted for structures and 4×4 shifted for energies, which are extrapolated from a Gaussian smearing of 0.2 eV. Each energy had a search for lower electronic states. rev-vdW-DF2's also tested for a magnet, and the other methods have spin only where it found one. Wavenumbers are with the slab held still, so by the reduced mass the stretch of a bond to one of its atoms is too low, by up to about half where that atom is much the lighter. Reactants and products are each at their lowest found, and apart, from runs that aren't among those timed here. Atoms count as bonded within 1.22 times the sum of their covalent radii plus 0.1 Å, and hollows of different stacking aren't told apart.", "search": "The learned potential PET-MAD began 18 scans and 40 guesses with the bonds half made, and refined the lowest, which it also tried at 24 other places. Another learned potential climbed from 32 copies of the lowest tops. DFT tried 3 of the lowest paths, and a lower one may exist. Moves between sites and conformers are taken to be faster than the step. One calculator jumped between all these structures, which is the likely cause of any warning on its trajectory's energy.", "known_errors": ["Against 15 barriers of small molecules on Ru, Rh, Ir and NiAl, derived from measurements (three are those of functionals that match molecular beams, one of them RPBE), the mean absolute error was 0.41 eV (46% of the mean size) in rev-vdW-DF2, 0.50 (55%) in r²SCAN+rVV10, 0.35 (39%) in optB88-vdW and 0.16 (18%) in RPBE. On average rev-vdW-DF2 put the 7 from the gas 0.56 eV (77%) too low, the 5 splittings on the surface 0.29 eV (31%) too low and the 3 recombinations 0.28 eV (22%) too high. In rev-vdW-DF2, 29 differences between them of over 0.2 eV (0.87 on average) were 58% off, and 86% had the right sign. So rev-vdW-DF2 missed our pass mark (0.2 eV and 25%, with differences under 50% off and 85% right in sign). RPBE met it. Trends between faces are barely tested. No measured case had a halogen, a precursor or a large ligand, or was on Mo or a silicide.", "A random 162 steps were searched again on PET-MAD alone, about three times as hard and from another seed. In rev-vdW-DF2 its top was over 0.1 eV lower (about 14% of a typical barrier) in 24, and that much higher in 11. Only 10 of the lower ones were converged saddles that lead to the products, and those were at most 0.5 eV lower.", "As a test of the program alone, VASP made r²SCAN+rVV10 single points on the same structures for 1099 steps of smaller fragments without spin. Its barriers differed from our DFT code's by a mean 0.004 eV (0.6% of their mean size), and by at most 0.03."], "outcome": "The top is a saddle that was converged on DFT's forces, with a negative curvature along its mode. DFT relaxations from its two sides gave the structures before and after it. Those could stop at 0.05 eV/Å, so either may be a shelf and no true minimum.", "top_above_the_reactants_eV": {"rev-vdW-DF2": 0.75, "r²SCAN+rVV10": 0.78, "optB88-vdW": 0.72, "RPBE": 0.8, "range": "0.08 eV, 10% of their mean size (0.06 eV without RPBE)"}, "reaction_energy_eV": {"rev-vdW-DF2": 0.27, "r²SCAN+rVV10": 0.31, "optB88-vdW": 0.23, "RPBE": -0.07, "range": "0.38 eV, 173% of their mean size (0.08 eV without RPBE)", "signs": "differ, but only by RPBE's"}, "rates": {"about": "By transition-state theory, at kT/h over the highest in free energy of the top and the two sides, with no tunnelling, diffusion or count of equivalent paths. Where two fragments meet, a constant is per site, and is to be multiplied by both coverages. The adsorbate's atoms vibrate harmonically on a rigid slab, with imaginary modes and those under 50 cm⁻¹ raised to that, which understates the entropy of what is loosely bound.", "°C": [200, 300, 400], "forward": {"rev-vdW-DF2_zero_point_change_to_the_top_eV": -0.04, "rev-vdW-DF2_prefactor_over_the_top_at_300_°C_per_s": "5.2e+12", "log10_rate_constant_per_s": {"rev-vdW-DF2": [5.1, 6.5, 7.4], "r²SCAN+rVV10": [4.8, 6.2, 7.2], "optB88-vdW": [5.4, 6.7, 7.7], "RPBE": [4.6, 6.0, 7.1], "range": [0.8, 0.7, 0.6], "range_without_RPBE": [0.6, 0.5, 0.5]}}, "backward": {"rev-vdW-DF2_zero_point_change_to_the_top_eV": 0.0, "rev-vdW-DF2_prefactor_over_the_top_at_300_°C_per_s": "1.3e+11", "log10_rate_constant_per_s": {"rev-vdW-DF2": [6.0, 6.9, 7.5], "r²SCAN+rVV10": [6.0, 6.9, 7.5], "optB88-vdW": [5.8, 6.7, 7.3], "RPBE": [1.8, 3.4, 4.5], "range": [4.2, 3.5, 3.0], "range_without_RPBE": [0.2, 0.2, 0.2]}}}, "in_rev-vdW-DF2": {"apart": {"CH3C(CH3)(O)NC(CH3)N*": "N to 3 Cu; N to 1 Cu; O to 2 Cu", "CH3C(CH3)NC(CH3)N*": "N to 3 Cu", "O*": "O to 3 Cu"}, "along_the_path": {"before": {"eV_against_the_top_on_the_structures_mesh": -0.65, "parting_C8–O17_Å": 1.43, "bonded": "N to 3 Cu; N to 1 Cu; O to 2 Cu"}, "top": {"eV_against_the_top_on_the_structures_mesh": 0.0, "parting_C8–O17_Å": 2.05, "bonded": "N to 3 Cu; N to 1 Cu; O to 3 Cu"}, "after": {"eV_against_the_top_on_the_structures_mesh": -0.39, "parting_C8–O17_Å": 3.66, "bonded": "N to 3 Cu; O to 3 Cu"}}, "at_the_top": {"bonds_to_the_slab_Å": {"N6–Cu(s)": [1.94, 1.99, 2.01], "N7–Cu(s)": [2.11], "O17–Cu(s)": [1.92, 1.93, 2.1]}, "own_bonds_Å": {"C1–C5": 1.51, "C5–N6": 1.33, "C5–N7": 1.38, "N7–C8": 1.36, "C8–C9": 1.5, "C8–C13": 1.5}, "bader_charge_e": -1.46, "bader_charges_e": {"C1": 0.03, "C5": 0.96, "N6": -1.19, "N7": -1.15, "C8": 0.59, "C9": 0.04, "C13": 0.04, "O17": -0.95}, "work_function_eV": {"clean": 5.02, "with_it": 3.87}, "d_band_centre_of_the_bonded_atoms_when_clean_eV": -2.44, "largest_move_of_a_slab_atom_Å": 0.25, "wavenumbers_cm-1": "291i 56 69 105 156 174 188 193 220 244 272 308 312 373 375 394 438 475 531 577 618 756 880 897 958 992 999 1035 1046 1216 1241 1315 1340 1344 1352 1378 1402 1411 1415 1428 1445 1450 2907 2937 2956 2968 3007 3021 3034 3044 3048", "structure_Å": "C1 0.00 0.00 3.50; H2 -0.51 0.97 3.56; H3 1.08 0.19 3.46; H4 -0.21 -0.59 4.39; C5 -0.47 -0.70 2.24; N6 -0.99 0.07 1.28; N7 -0.51 -2.07 2.12; C8 0.24 -2.97 2.78; C9 -0.47 -4.22 3.21; H10 -1.23 -4.51 2.47; H11 -1.00 -4.01 4.16; H12 0.22 -5.06 3.36; C13 1.47 -2.62 3.57; H14 2.09 -3.52 3.69; H15 2.07 -1.85 3.06; H16 1.21 -2.25 4.58; O17 1.31 -3.89 1.29; Cu(s) -2.34 -0.44 -0.01; Cu(s) -0.98 1.79 0.25; Cu(s) 0.37 -0.37 -0.11; Cu(s) -1.06 -2.63 0.16; Cu(s) 0.24 -4.87 0.03; Cu(s) 2.81 -4.83 0.17; Cu(s) 1.64 -2.55 -0.04"}}, "run_times": ["a search for a fragment's poses with the learned potential PET-MAD (81 atoms): 626 s on 16 vCPUs (AMD EPYC).", "a search for a step's saddles with the learned potential PET-MAD (81 atoms): 709 s on 16 vCPUs (Intel Xeon).", "rev-vdW-DF2 search for a saddle and its ends in our DFT code, with the learned potential PET-MAD choosing the steps (81 atoms): 2,303 s on 16 vCPUs (Intel Xeon).", "rev-vdW-DF2 relaxation of a slab in our DFT code (64 atoms): 33 s on 16 vCPUs (AMD EPYC).", "rev-vdW-DF2 single point on a slab in our DFT code, with a search for lower electronic states, 3 runs (64 to 81 atoms): 22 to 850 s each on 16 vCPUs (AMD EPYC, Intel Xeon).", "r²SCAN+rVV10 single point on a slab in our DFT code, with a search for lower electronic states, 2 runs (64 to 81 atoms): 210 to 298 s each on 16 vCPUs (AMD EPYC, Intel Xeon).", "optB88-vdW single point on a slab in our DFT code, with a search for lower electronic states, 2 runs (64 to 81 atoms): 73 to 148 s each on 16 vCPUs (Intel Xeon).", "RPBE single point on a slab in our DFT code, with a search for lower electronic states, 2 runs (64 to 81 atoms): 50 to 74 s each on 16 vCPUs (AMD EPYC, Intel Xeon).", "searches for saddles and their ends with a learned potential, and not DFT (81 atoms): 22 s on one shared H100.", "rev-vdW-DF2 force constants of an adsorbate by finite differences in our DFT code, 3 runs (81 atoms): 535 to 1,618 s each on 16 vCPUs (AMD EPYC, Intel Xeon)."]}